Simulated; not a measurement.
{"formula": "Ag5Al", "space_group": "P-62m", "property": "orbital make-up of the electronic states", "method": {"name": "r²SCAN, with Löwdin's projections of the states", "program": "our DFT code", "known_error": "In our tests on 61 crystals, our DFT code and VASP agreed within 0.05 eV on a centre and 1 point on a share nine times in ten, but another choice of orbitals often changes a share by 10 to 60% of itself, and typically moves a centre by 0.1 eV, or by 0.3 for an early metal's d and 0.7 for a metal's p."}, "notes": ["Our DFT code projects the states on free atoms' orbitals, made orthogonal by Löwdin's method, and our own script averages over energy, so counts and shares are approximate.", "A shell's centre is the mean energy of the middle 80% of its filled states, over all its element's atoms, and its marks are the means around their 10% and 90% points. Its count includes its share of the bonds, so a formally empty shell has one too.", "Energies are from the Fermi level, and states are counted down to −12 eV, or −17 for Al 3p. A shell may have gaps between its marks, so its centre is a mean and needn't be a level. Weight in a distant band can pull a mark far out, and the centre too.", "Densities of states are of both spins, and are converged to about 5%, except beside narrow peaks and in dips. Those at the Fermi level are averaged over about 0.1 eV, so beside a steep edge they take in its tail."], "caution": "Some of these results are doubtful; see the notes after them.", "values": {"filled_shells": {"Ag 4d": {"electrons_per_atom": 9.8, "centre_eV": -5.12, "lower_mark_eV": -6.5, "upper_mark_eV": -3.8}, "Al 3p": {"electrons_per_atom": 2.8, "centre_eV": -3.32, "lower_mark_eV": -6.6, "upper_mark_eV": -0.5}}, "states_at_the_fermi_level_per_eV_per_atom": 0.23, "mean_states_per_eV_per_atom_in_ranges_from_the_fermi_level": {"−1.5 to 0 eV": 0.27, "−0.3 to 0 eV": 0.24, "0 to 0.3 eV": 0.27, "0 to 1.5 eV": 0.27}, "shares_at_the_fermi_level_percent": {"Al 3p": 33, "Ag 4d": 14, "the rest": 53}, "states_at_the_fermi_level_per_eV_per_atom_of_its_element": {"Ag 4d": 0.039, "Al 3p": 0.46}}, "structure": {"cell": {"a": 4.968, "c": 4.726}, "sites": [["Ag", "2c", "1/3", "2/3", 0], ["Ag", "3g", 0.3259, 0, 0.5], ["Al", "1a", 0, 0, 0]], "relaxed_in": "r²SCAN", "starting_structure": "a calculated one, made by putting other elements into a structure from the Materials Project or the Crystallography Open Database and relaxing it with the learned potential PET-OMat"}, "ground_state": {"method": "r²SCAN", "program": "our DFT code", "energy_above_hull_meV_per_atom": 24, "magnetic_order": "none"}, "notes_on_the_results": {"notes": ["Within 1.5 eV of the Fermi level the density of states, per eV and atom and averaged over about 0.1 eV, is highest (0.31) at −1.30 eV. Within 1.5 eV of the Fermi level it is lowest (0.23) at the Fermi level.", "The rest of the states lies in shells that aren't named, such as most elements' outer s, or in no orbital, as between the atoms. At the Fermi level it is so large that the named shells are a poor description. Most metals' empty p shells aren't projected on, so their neighbours' counts and shares take in part of that weight."]}, "run_times": {"this_property": ["Our DFT code, r²SCAN single point with density of states (6 atoms, 8×8×8 k-mesh, 3,150-point k-mesh for the density of states): 32 s on 4 vCPUs (AMD EPYC)."]}}